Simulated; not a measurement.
{"material": "amorphous SiO₂/largely crystalline HfO₂ with an oxide layer of 50% In and 50% Nb, at 10.9×10¹⁴ cations/cm²", "family": "thinner and thicker dipole layers between amorphous silica and largely crystalline hafnia", "design": {"dopant": "Nb", "codopant": "In", "share": 50, "cations": 12}, "added_cations_1e14_per_cm2": {"In": 5.44, "Nb": 5.44}, "method": "Learned potentials made this structure. NEP89 quenched the two films, and PET-MAD relaxed them, and then, with every mass set to 25 u, melted the middle of the stack at 5000 K, held it at 3200 K for 4.5 ps, cooled it to 1400 K in 9 ps and then to 100 K, and relaxed it. r²SCAN at 500 eV (PAW, Γ point, dipole correction) then relaxed it for up to 12 steps, towards 0.12 eV/Å. Atoms tagged 0 stayed where the potentials put them, and those tagged 2 moved as one body. The undoped stacks' and crystalline oxides' values were calculated beforehand in the DFT code, with the same PAW files. A threshold shift is the vacuum step of a blank, which is the same stack with a layer of HfO₂, less this stack's. The blank's layer has as many cations as this one. What HSE06 adds to the blank is taken from a blank with eight. No cell was tested for whether bonds still join the silica to the hafnia.", "check_against_measurements": "At this dose the method failed its check. With La, Al and Y, mean shifts from the blank were 0.37 V off, where predicting no shift gives 0.29, though the three came out in the measured order. From the stack with no layer, which wasn't the check's zero, they were 0.20 V off. The measured values were interpolated or scaled from other doses, and the other elements and quantities are unchecked at this one. No measured shift was compared for In. No measured shift was compared for Nb.", "limits": "There is no silicon channel, gate metal or fixed charge, and the layer was put at the interface by hand. The potentials have no explicit long-range electrostatics. PET-MAD's energies favour large dipoles more than r²SCAN's do, so it probably exaggerates differences between layers. The slab's free faces can set its gap. The melt's height is fixed by an assumed volume for each oxide, which the added thickness mostly repeats.", "note": "This is one small glass. Its step scatters from glass to glass by 0.6 to 1.2 V, depending on the layer, so only the mean of many is a prediction. A state's shares are as the DFT code divides it among the atoms, and another division would give other shares.", "zero_of_the_shifts": "The blank only adds HfO₂ to HfO₂, which should shift nothing, yet its vacuum step lies 0.41 ± 0.05 V from that of the stack with no layer, for an unknown cause. So the zero of these shifts is unsure by about that much, and those from the blank were mostly more negative than the measured ones. This layer's mean shift is negative from the blank and positive from the stack with no layer, so the calculation doesn't show which way it moves a threshold.", "threshold_shift_of_all_cells_V": {"mean": -0.185, "standard_error": 0.071, "cells": 127, "mean_from_the_stack_with_no_layer": 0.226}, "r2SCAN": {"vacuum_step_hafnia_less_silica_eV": -1.462, "slab_gap_eV": 3.124, "highest_filled_state_shares": {"O": 0.96, "Si": 0.01, "Hf": 0.0, "Nb": 0.01, "In": 0.03}, "lowest_empty_state_shares": {"O": 0.47, "Si": 0.02, "Hf": 0.02, "Nb": 0.21, "In": 0.28}, "threshold_shift_V": -0.788, "largest_force_left_eV_per_angstrom": 0.112, "dopants": {"In": {"effective_coordination_number": 4.41, "oxygen_bond_angstrom": 2.105, "share_of_its_oxygens_on_Si": 0.22, "share_of_its_oxygens_on_Hf": 0.35}, "Nb": {"effective_coordination_number": 4.42, "oxygen_bond_angstrom": 1.904, "share_of_its_oxygens_on_Si": 0.25, "share_of_its_oxygens_on_Hf": 0.29}}, "Si_O_Si_bridges": 43, "oxygens_on_one_Si": 10, "O_O_bonds": 0}, "structure_from_the_learned_potentials": {"cell_angstrom": [10.5, 10.5, 31.0], "elements": "O O O O O Si Si Si Si O Si Si O O O O O O O O Si Si O O Si Si O O O O Si O O Si Si O O Si O O Si Si Si Si O Si O O O O O O Si Si O O O Si O O O O O Si O O O O O Si O O Hf O Hf Hf Hf Hf O O O O O O O O O O O Hf O O O O O O O O O O O O O O Hf Hf Hf O O O O O Hf Hf Hf O O O O O Hf Hf Hf Hf Hf Hf O Hf O Hf Hf O O O O O Hf Hf O O Hf O O O Nb O O O In O O In O O O In O Nb In In Nb In O O O O O O O O O Nb O O O O Nb O O Nb", "tags": "011010011110010011100101011000111100001111111011100001110000000000111001221111211121211221222121121212211212212121211212122122221122111121222112111111111111111111111111111111111111", "positions_angstrom": [[1.5, 6.109, 8.688], [2.828, 6.57, 14.567], [9.673, 8.845, 12.802], [9.453, 1.032, 5.361], [6.308, 5.772, 13.069], [4.208, 8.184, 6.366], [9.647, 2.476, 6.156], [10.027, 7.513, 11.931], [9.612, 9.084, 14.428], [4.09, 9.38, 10.856], [8.101, 4.668, 9.521], [3.072, 6.487, 8.555], [7.533, 4.379, 8.057], [0.908, 6.943, 12.609], [8.498, 3.562, 5.743], [2.8, 2.696, 7.68], [2.077, 1.356, 9.92], [4.065, 4.329, 13.552], [3.602, 7.216, 12.395], [9.347, 2.106, 7.719], [7.524, 4.675, 6.471], [2.257, 7.525, 13.372], [7.769, 8.031, 7.8], [2.896, 2.869, 11.768], [6.704, 9.218, 7.83], [0.002, 6.635, 9.022], [8.612, 6.688, 12.041], [3.265, 4.152, 5.596], [8.193, 6.123, 6.087], [9.105, 8.671, 5.56], [1.601, 1.974, 11.361], [5.594, 2.562, 12.444], [9.172, 0.725, 9.885], [6.553, 1.278, 12.284], [9.963, 10.041, 5.873], [0.976, 9.902, 5.353], [5.645, 8.907, 6.645], [2.952, 1.328, 8.545], [6.176, 0.632, 10.853], [1.108, 1.055, 12.597], [7.02, 6.398, 11.761], [4.402, 7.775, 11.092], [9.135, 2.078, 10.78], [4.029, 2.82, 12.973], [9.549, 5.373, 9.375], [2.338, 2.895, 6.124], [8.276, 1.689, 12.215], [3.8, 6.793, 9.961], [7.045, 5.478, 10.417], [3.351, 7.867, 7.719], [0.69, 3.065, 5.992], [9.98, 10.101, 7.495], [4.397, 5.188, 6.234], [5.111, 10.297, 9.965], [5.915, 9.137, 9.203], [6.002, 7.622, 11.366], [5.934, 4.643, 6.031], [2.359, 10.478, 5.968], [3.961, 5.355, 7.802], [3.424, 9.337, 5.546], [2.252, 0.192, 7.6], [2.692, 1.472, 5.374], [4.458, 0.77, 8.809], [8.807, 7.499, 6.693], [10.143, 7.243, 7.556], [4.354, 6.725, 5.619], [10.372, 7.642, 10.314], [0.105, 2.681, 11.074], [8.207, 3.212, 10.19], [9.003, 0.622, 8.276], [7.481, 0.161, 7.847], [10.322, 0.016, 14.711], [3.956, 4.91, 25.218], [5.106, 3.159, 25.643], [8.194, 8.423, 21.499], [5.753, 3.07, 19.669], [0.31, 6.68, 20.222], [0.259, 10.082, 20.159], [10.355, 3.169, 25.647], [1.496, 10.139, 21.967], [9.208, 2.08, 16.053], [1.805, 3.138, 21.942], [2.663, 3.166, 25.594], [4.625, 3.045, 17.937], [5.426, 4.91, 23.829], [9.493, 4.994, 19.757], [9.32, 6.619, 21.727], [5.425, 8.412, 23.826], [10.352, 10.168, 25.642], [5.424, 10.346, 20.358], [7.91, 10.166, 25.592], [7.952, 8.416, 23.635], [5.426, 1.413, 23.824], [4.183, 6.444, 18.5], [2.661, 10.163, 25.589], [9.327, 10.176, 21.672], [4.63, 8.38, 20.082], [2.705, 1.418, 23.634], [6.977, 6.83, 18.726], [2.703, 8.417, 23.63], [6.122, 8.56, 16.894], [5.103, 10.162, 25.639], [5.1, 6.66, 25.642], [4.394, 10.477, 18.545], [5.443, 6.366, 20.196], [1.291, 10.168, 24.116], [2.763, 1.278, 21.564], [7.954, 4.914, 23.637], [10.351, 6.665, 25.643], [1.917, 1.476, 16.227], [7.909, 6.669, 25.592], [2.451, 8.614, 16.836], [6.544, 3.162, 24.117], [8.139, 1.406, 21.499], [1.294, 3.169, 24.118], [0.725, 6.774, 18.2], [6.784, 6.724, 21.831], [7.955, 1.418, 23.636], [6.776, 10.226, 22.025], [7.913, 3.166, 25.594], [2.816, 4.981, 21.542], [3.953, 8.411, 25.215], [9.204, 8.415, 25.22], [8.199, 4.875, 21.506], [6.54, 6.662, 24.118], [9.207, 4.915, 25.221], [2.659, 6.667, 25.585], [3.959, 1.412, 25.218], [1.537, 6.647, 21.947], [0.33, 3.139, 20.098], [6.542, 10.164, 24.117], [0.175, 8.417, 23.83], [1.505, 4.852, 20.032], [6.865, 3.123, 21.956], [8.966, 7.622, 17.309], [4.43, 1.806, 20.612], [9.207, 1.418, 25.221], [3.011, 8.374, 21.523], [0.177, 1.421, 23.83], [2.704, 4.912, 23.632], [1.289, 6.666, 24.114], [6.854, 4.769, 19.981], [4.037, 6.618, 21.732], [0.175, 4.916, 23.828], [4.669, 6.008, 14.148], [3.68, 1.696, 14.023], [5.296, 8.034, 14.329], [7.95, 0.048, 17.615], [8.31, 5.374, 18.029], [6.834, 1.354, 19.914], [6.494, 0.223, 13.473], [3.809, 4.871, 17.294], [9.59, 4.855, 16.517], [0.204, 9.807, 18.076], [4.409, 4.509, 20.408], [3.75, 1.307, 17.063], [4.908, 0.077, 15.78], [0.395, 3.576, 16.246], [2.094, 0.419, 14.418], [9.797, 1.735, 13.81], [8.722, 1.758, 17.822], [4.174, 8.467, 17.894], [4.008, 10.127, 21.798], [1.992, 4.385, 16.632], [9.428, 3.148, 21.576], [7.097, 9.104, 19.841], [10.484, 2.832, 18.103], [0.031, 8.052, 15.286], [1.473, 1.375, 20.021], [1.645, 8.442, 20.064], [9.542, 8.333, 19.928], [0.645, 8.26, 17.124], [0.35, 3.342, 14.387], [9.423, 1.329, 19.736], [2.246, 9.066, 13.667], [7.528, 3.168, 18.097], [6.134, 9.487, 14.961], [5.135, 5.53, 15.83], [8.071, 9.113, 14.958], [7.644, 8.626, 18.017]]}, "structure_after_r2SCAN": {"cell_angstrom": [10.5, 10.5, 31.0], "elements": "O O O O O Si Si Si Si O Si Si O O O O O O O O Si Si O O Si Si O O O O Si O O Si Si O O Si O O Si Si Si Si O Si O O O O O O Si Si O O O Si O O O O O Si O O O O O Si O O Hf O Hf Hf Hf Hf O O O O O O O O O O O Hf O O O O O O O O O O O O O O Hf Hf Hf O O O O O Hf Hf Hf O O O O O Hf Hf Hf Hf Hf Hf O Hf O Hf Hf O O O O O Hf Hf O O Hf O O O Nb O O O In O O In O O O In O Nb In In Nb In O O O O O O O O O Nb O O O O Nb O O Nb", "tags": "011010011110010011100101011000111100001111111011100001110000000000111001221111211121211221222121121212211212212121211212122122221122111121222112111111111111111111111111111111111111", "positions_angstrom": [[1.5, 6.109, 8.688], [2.852, 6.499, 14.538], [9.715, 8.795, 12.781], [9.453, 1.032, 5.361], [6.314, 5.727, 13.037], [4.208, 8.184, 6.366], [9.647, 2.476, 6.156], [10.049, 7.461, 11.916], [9.671, 8.989, 14.412], [4.112, 9.368, 10.871], [8.115, 4.648, 9.515], [3.072, 6.487, 8.555], [7.533, 4.379, 8.057], [0.932, 6.869, 12.572], [8.498, 3.562, 5.743], [2.8, 2.696, 7.68], [2.077, 1.346, 9.911], [4.093, 4.249, 13.568], [3.643, 7.161, 12.383], [9.347, 2.106, 7.719], [7.524, 4.675, 6.471], [2.282, 7.449, 13.336], [7.769, 8.031, 7.8], [2.916, 2.833, 11.766], [6.704, 9.218, 7.83], [0.001, 6.622, 9.013], [8.627, 6.649, 12.043], [3.265, 4.152, 5.596], [8.193, 6.123, 6.087], [9.105, 8.671, 5.56], [1.613, 1.948, 11.357], [5.635, 2.52, 12.435], [9.192, 0.714, 9.881], [6.587, 1.231, 12.279], [9.963, 10.041, 5.873], [0.976, 9.902, 5.353], [5.645, 8.907, 6.645], [2.952, 1.328, 8.545], [6.199, 0.603, 10.843], [1.125, 0.997, 12.57], [7.037, 6.375, 11.75], [4.428, 7.76, 11.088], [9.156, 2.062, 10.78], [4.066, 2.756, 12.951], [9.564, 5.348, 9.362], [2.338, 2.895, 6.124], [8.3, 1.652, 12.203], [3.809, 6.796, 9.953], [7.062, 5.46, 10.408], [3.351, 7.867, 7.719], [0.69, 3.065, 5.992], [9.98, 10.101, 7.495], [4.397, 5.188, 6.234], [5.114, 10.289, 9.962], [5.906, 9.126, 9.195], [6.029, 7.606, 11.351], [5.934, 4.643, 6.031], [2.359, 10.478, 5.968], [3.961, 5.355, 7.802], [3.424, 9.337, 5.546], [2.252, 0.192, 7.6], [2.692, 1.472, 5.374], [4.458, 0.77, 8.809], [8.807, 7.499, 6.693], [10.143, 7.243, 7.556], [4.354, 6.725, 5.619], [10.367, 7.622, 10.302], [0.124, 2.667, 11.076], [8.229, 3.192, 10.184], [9.003, 0.622, 8.276], [7.481, 0.161, 7.847], [10.391, -0.09, 14.7], [4.052, 4.704, 25.164], [5.202, 2.953, 25.589], [8.282, 8.231, 21.442], [5.848, 2.882, 19.641], [0.405, 6.485, 20.156], [0.347, 9.894, 20.105], [10.452, 2.962, 25.593], [1.586, 9.946, 21.91], [9.27, 1.938, 16.01], [1.888, 2.939, 21.883], [2.76, 2.96, 25.54], [4.696, 2.872, 17.922], [5.523, 4.704, 23.775], [9.586, 4.805, 19.704], [9.415, 6.421, 21.674], [5.522, 8.206, 23.772], [10.449, 9.962, 25.588], [5.513, 10.161, 20.321], [8.007, 9.96, 25.538], [8.049, 8.21, 23.581], [5.523, 1.207, 23.77], [4.26, 6.261, 18.483], [2.757, 9.957, 25.535], [9.417, 9.981, 21.619], [4.725, 8.194, 20.054], [2.801, 1.212, 23.58], [7.066, 6.661, 18.67], [2.8, 8.211, 23.576], [6.177, 8.429, 16.86], [5.199, 9.956, 25.585], [5.197, 6.454, 25.588], [4.441, 10.291, 18.531], [5.524, 6.177, 20.16], [1.388, 9.962, 24.062], [2.854, 1.083, 21.508], [8.05, 4.708, 23.583], [10.448, 6.459, 25.589], [1.974, 1.385, 16.187], [8.005, 6.463, 25.538], [2.529, 8.473, 16.789], [6.641, 2.956, 24.063], [8.236, 1.213, 21.444], [1.391, 2.963, 24.064], [0.824, 6.603, 18.142], [6.876, 6.532, 21.785], [8.052, 1.212, 23.582], [6.869, 10.023, 21.973], [8.009, 2.96, 25.54], [2.903, 4.785, 21.489], [4.05, 8.205, 25.161], [9.3, 8.209, 25.166], [8.297, 4.688, 21.452], [6.637, 6.456, 24.064], [9.303, 4.709, 25.167], [2.756, 6.461, 25.531], [4.055, 1.206, 25.164], [1.625, 6.446, 21.887], [0.426, 2.944, 20.044], [6.638, 9.958, 24.063], [0.272, 8.211, 23.776], [1.609, 4.653, 19.968], [6.953, 2.929, 21.894], [9.053, 7.457, 17.251], [4.53, 1.613, 20.582], [9.304, 1.211, 25.167], [3.099, 8.184, 21.471], [0.273, 1.215, 23.776], [2.801, 4.706, 23.578], [1.386, 6.46, 24.06], [6.946, 4.595, 19.926], [4.12, 6.425, 21.685], [0.271, 4.71, 23.774], [4.694, 5.94, 14.138], [3.74, 1.58, 13.953], [5.339, 7.968, 14.299], [8.034, -0.121, 17.566], [8.376, 5.169, 17.986], [6.928, 1.162, 19.867], [6.55, 0.169, 13.466], [3.904, 4.7, 17.254], [9.681, 4.695, 16.489], [0.268, 9.622, 18.028], [4.515, 4.315, 20.392], [3.776, 1.135, 17.084], [4.944, -0.035, 15.764], [0.488, 3.427, 16.214], [2.147, 0.34, 14.371], [9.819, 1.625, 13.809], [8.803, 1.58, 17.776], [4.246, 8.281, 17.861], [4.093, 9.936, 21.756], [2.073, 4.251, 16.61], [9.522, 2.958, 21.524], [7.192, 8.921, 19.785], [10.56, 2.646, 18.054], [0.09, 7.927, 15.23], [1.578, 1.179, 19.951], [1.739, 8.255, 20.01], [9.635, 8.139, 19.887], [0.726, 8.088, 17.067], [0.409, 3.226, 14.356], [9.519, 1.144, 19.696], [2.262, 8.991, 13.618], [7.61, 2.99, 18.061], [6.19, 9.406, 14.942], [5.199, 5.463, 15.815], [8.13, 9.011, 14.943], [7.726, 8.447, 17.956]]}, "run_times": ["melt and quench of 2 cells with the learned potential PET-MAD, 64 runs (180 atoms): 2,372 to 5,645 s each on 4 vCPUs (AMD EPYC, Intel Xeon).", "r²SCAN relaxation, 128 runs (180 atoms): 135 to 1,018 s each on 16 vCPUs (AMD EPYC, Intel Xeon).", "HSE06 single point, 4 runs (180 atoms): 771 to 895 s each on 16 vCPUs (AMD EPYC)."]}